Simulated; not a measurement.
{"material": "amorphous Sn₀.₆Zr₀.₄O₂ on GaP", "family": "amorphous insulators on silicon, germanium and other cubic channels", "design": {"channel": "GaP", "host": "Sn", "guest": "Zr", "share": 0.4, "nitrogen": 0}, "what": "one cell of amorphous Sn₀.₆Zr₀.₄O₂", "formula": "Sn21Zr14O70", "method": "Quenched from the melt with the learned potential PET-MAD, which also gave the vibrations, and relaxed with its cell in r²SCAN (our DFT code). The gap with vibrations is from one snapshot, so its difference from the gap at rest is noisy. A gap is at Γ. It passes over one filled level for every 20 anions, and up to as many empty ones that are spread over fewer than ten atoms. The optical permittivity is from r²SCAN in VASP.", "check_against_measurements": {"summary": "This method failed its check, against internal photoemission from one group on 12 channels and photoemission from seven groups on silicon. Between channels, a change in the insulator's conduction edge over the channel's valence edge was 0.68 eV off (root mean square), where 0.5 was allowed and predicting no change gives 0.70. A change of insulator was 0.69 eV off for electrons, against 0.64, and 0.87 for holes, against 0.92. Without silica, both were about twice as far off as predicting no change. Against internal photoemission, the conduction edges of insulators other than silica lay 0.5 eV too low on silicon, on average, and 0.5 eV too high on germanium. Barriers for holes were 0.7 eV too high on average, and Al₂O₃'s and HfO₂'s on silicon 0.9 to 2.3 eV too high. Nine of the alloy channels weren't compared, SiGe among them. The channel's gap, which the barrier for electrons subtracts, is unchecked, as are the density, the permittivity and the bonds.", "properties": {}}, "caveats": ["By our own rule, a cell is partly crystallised if its cations' strongest Bragg peak is over half a perfect crystal's. Glassy ones have 0.15 to 0.4 of it, and some lie between.", "The hybrid's gaps of these glasses can miss those of real films by about 2 eV either way. Silica's is 9.9 eV against a measured 8.9 (Afanas'ev and Stesmans, 2000)."], "quench_ps": 15.0, "partly_crystallised": false, "density_g_cm3": 5.469, "optical_permittivity_zz": 3.928, "gap_ev": {"r2scan": 2.756, "hse06": 3.786, "dielectric_dependent_pbe0": 4.573, "dielectric_dependent_pbe0_with_vibrations": 4.322}, "cations": {"Sn": {"anions_around": 5.619, "median_bond_angstrom": 2.048}, "Zr": {"anions_around": 6.357, "median_bond_angstrom": 2.126}}, "largest_force_left_ev_angstrom": 0.013, "structure_from_learned_potential": {"lattice_angstrom": [[11.408, 0.0, 0.0], [0.0, 11.408, 0.0], [0.0, 0.0, 11.408]], "sites_fractional": [["O", 0.9375, 0.2612, 0.027], ["Sn", 0.3301, 0.7934, 0.5455], ["Zr", 0.1562, 0.6285, 0.0423], ["O", 0.6361, 0.4616, 0.4357], ["Sn", 0.053, 0.5706, 0.2914], ["Sn", 0.6956, 0.8177, 0.9507], ["O", 0.0792, 0.1245, 0.835], ["O", 0.5564, 0.9493, 0.9576], ["O", 0.6343, 0.1572, 0.1988], ["O", 0.4801, 0.0034, 0.3571], ["O", 0.519, 0.1919, 0.9037], ["O", 0.0431, 0.3598, 0.8312], ["O", 0.3416, 0.4945, 0.7215], ["Zr", 0.9035, 0.1005, 0.9186], ["O", 0.8219, 0.4473, 0.1308], ["Zr", 0.3601, 0.4018, 0.8964], ["Sn", 0.8927, 0.3783, 0.7359], ["Zr", 0.9779, 0.0833, 0.5439], ["Sn", 0.5756, 0.0969, 0.0456], ["Sn", 0.2999, 0.4776, 0.541], ["O", 0.8342, 0.9355, 0.8789], ["O", 0.3072, 0.9001, 0.0434], ["O", 0.6508, 0.3329, 0.0257], ["O", 0.7613, 0.3186, 0.3015], ["O", 0.3171, 0.2625, 0.781], ["Sn", 0.6612, 0.3146, 0.8418], ["Zr", 0.4076, 0.844, 0.8949], ["O", 0.7491, 0.1256, 0.0062], ["O", 0.9645, 0.8846, 0.2421], ["Zr", 0.4828, 0.4515, 0.3393], ["O", 0.154, 0.6978, 0.2158], ["O", 0.4978, 0.7933, 0.5105], ["O", 0.282, 0.1101, 0.3113], ["O", 0.8163, 0.2263, 0.8083], ["O", 0.03, 0.2105, 0.401], ["Zr", 0.0351, 0.0952, 0.2544], ["O", 0.5955, 0.4992, 0.2155], ["Sn", 0.0351, 0.3652, 0.4797], ["Zr", 0.4162, 0.1541, 0.4262], ["O", 0.1214, 0.2324, 0.1712], ["O", 0.5952, 0.1972, 0.4393], ["O", 0.3964, 0.307, 0.2848], ["O", 0.8659, 0.1244, 0.2341], ["Zr", 0.9558, 0.8157, 0.8051], ["Sn", 0.1667, 0.9865, 0.7236], ["O", 0.6835, 0.6278, 0.0356], ["O", 0.3599, 0.7724, 0.7275], ["O", 0.7362, 0.8659, 0.1082], ["O", 0.4066, 0.4704, 0.0587], ["Sn", 0.4365, 0.1377, 0.7506], ["O", 0.1535, 0.4814, 0.4112], ["O", 0.9755, 0.2621, 0.6212], ["O", 0.9841, 0.9694, 0.6863], ["O", 0.1815, 0.8648, 0.5988], ["O", 0.0466, 0.7614, 0.0119], ["Sn", 0.8432, 0.5657, 0.9957], ["O", 0.0352, 0.7043, 0.4205], ["Sn", 0.3548, 0.9501, 0.2264], ["Zr", 0.7875, 0.2663, 0.1313], ["O", 0.5736, 0.2375, 0.6982], ["O", 0.4086, 0.0957, 0.1184], ["O", 0.5373, 0.4434, 0.8648], ["Sn", 0.6162, 0.3302, 0.5529], ["O", 0.5533, 0.7505, 0.8769], ["O", 0.2281, 0.6394, 0.5837], ["O", 0.9296, 0.4697, 0.3756], ["O", 0.7288, 0.3936, 0.6655], ["O", 0.8922, 0.6374, 0.2197], ["O", 0.1237, 0.8888, 0.8576], ["O", 0.3858, 0.5676, 0.4161], ["Sn", 0.2963, 0.225, 0.1689], ["Zr", 0.0285, 0.6541, 0.5933], ["Sn", 0.8149, 0.8021, 0.2453], ["O", 0.186, 0.3541, 0.584], ["O", 0.8165, 0.1062, 0.4938], ["O", 0.695, 0.7023, 0.3309], ["O", 0.9036, 0.7482, 0.6524], ["O", 0.0132, 0.0393, 0.0541], ["O", 0.281, 0.8465, 0.3786], ["O", 0.0842, 0.6746, 0.765], ["O", 0.159, 0.1199, 0.6127], ["O", 0.0099, 0.5341, 0.9842], ["O", 0.1698, 0.9557, 0.2051], ["Sn", 0.2546, 0.6372, 0.7751], ["Sn", 0.5677, 0.8341, 0.3575], ["Sn", 0.7255, 0.1134, 0.3471], ["Zr", 0.1453, 0.2538, 0.7315], ["O", 0.052, 0.9917, 0.4117], ["O", 0.8353, 0.7129, 0.8951], ["O", 0.3403, 0.9991, 0.8025], ["O", 0.7162, 0.9323, 0.3435], ["O", 0.2135, 0.4981, 0.9149], ["O", 0.4376, 0.3519, 0.5077], ["Sn", 0.1099, 0.8394, 0.3346], ["Sn", 0.1299, 0.9134, 0.0339], ["O", 0.4025, 0.0965, 0.5852], ["O", 0.4737, 0.822, 0.2117], ["Sn", 0.5738, 0.4951, 0.0391], ["O", 0.259, 0.2928, 0.0079], ["Zr", 0.084, 0.3604, 0.0203], ["Zr", 0.7648, 0.4992, 0.2963], ["O", 0.9716, 0.4882, 0.6127], ["O", 0.2927, 0.7021, 0.9368], ["O", 0.1262, 0.4769, 0.1553], ["O", 0.7972, 0.4512, 0.8685]]}, "structure_after_r2scan": {"lattice_angstrom": [[11.286, 0.188, 0.049], [0.188, 11.511, 0.03], [0.049, 0.03, 11.433]], "sites_fractional": [["O", 0.9376, 0.26, 0.0246], ["Sn", 0.3278, 0.7872, 0.5459], ["Zr", 0.1585, 0.6258, 0.0455], ["O", 0.6338, 0.4562, 0.4338], ["Sn", 0.0534, 0.5683, 0.2927], ["Sn", 0.6978, 0.8242, 0.9503], ["O", 0.085, 0.1244, 0.8354], ["O", 0.559, 0.9542, 0.9545], ["O", 0.6351, 0.1573, 0.1979], ["O", 0.4773, 0.004, 0.3597], ["O", 0.5186, 0.1952, 0.905], ["O", 0.0441, 0.3603, 0.8301], ["O", 0.3408, 0.4922, 0.7207], ["Zr", 0.9074, 0.1003, 0.918], ["O", 0.8212, 0.4477, 0.127], ["Zr", 0.3609, 0.3989, 0.8946], ["Sn", 0.8917, 0.3801, 0.7344], ["Zr", 0.9787, 0.0846, 0.5435], ["Sn", 0.5778, 0.0972, 0.0453], ["Sn", 0.2986, 0.4761, 0.5436], ["O", 0.8346, 0.9379, 0.8814], ["O", 0.3115, 0.905, 0.0406], ["O", 0.6506, 0.3357, 0.0236], ["O", 0.7608, 0.3206, 0.2971], ["O", 0.3182, 0.2607, 0.7814], ["Sn", 0.6606, 0.3158, 0.8398], ["Zr", 0.4069, 0.8431, 0.8915], ["O", 0.7514, 0.1266, 0.0063], ["O", 0.9639, 0.8783, 0.242], ["Zr", 0.4799, 0.4505, 0.339], ["O", 0.1566, 0.692, 0.2189], ["O", 0.4973, 0.7928, 0.5121], ["O", 0.2774, 0.1114, 0.3091], ["O", 0.8191, 0.2293, 0.8093], ["O", 0.0342, 0.2105, 0.4022], ["Zr", 0.0405, 0.0967, 0.2557], ["O", 0.5907, 0.5028, 0.2151], ["Sn", 0.0362, 0.3644, 0.4796], ["Zr", 0.4133, 0.1553, 0.428], ["O", 0.119, 0.2332, 0.1693], ["O", 0.5935, 0.1961, 0.4357], ["O", 0.3914, 0.3075, 0.2887], ["O", 0.8687, 0.1243, 0.2358], ["Zr", 0.9567, 0.8191, 0.8031], ["Sn", 0.1683, 0.9875, 0.7252], ["O", 0.6781, 0.6278, 0.032], ["O", 0.3592, 0.766, 0.7275], ["O", 0.733, 0.8624, 0.1104], ["O", 0.4035, 0.4685, 0.0573], ["Sn", 0.4418, 0.1361, 0.7525], ["O", 0.1552, 0.4782, 0.4116], ["O", 0.9743, 0.264, 0.62], ["O", 0.9813, 0.9775, 0.6909], ["O", 0.1806, 0.8671, 0.6014], ["O", 0.0506, 0.7615, 0.0163], ["Sn", 0.8404, 0.5657, 0.9913], ["O", 0.0325, 0.7022, 0.4214], ["Sn", 0.3544, 0.9549, 0.2269], ["Zr", 0.7867, 0.2674, 0.1304], ["O", 0.5774, 0.2345, 0.6981], ["O", 0.4097, 0.0984, 0.1192], ["O", 0.5355, 0.4453, 0.8627], ["Sn", 0.6174, 0.325, 0.5505], ["O", 0.5591, 0.7584, 0.8727], ["O", 0.2242, 0.6385, 0.5849], ["O", 0.9288, 0.4668, 0.3753], ["O", 0.7254, 0.3918, 0.6639], ["O", 0.8921, 0.6333, 0.2206], ["O", 0.1243, 0.8879, 0.8578], ["O", 0.3851, 0.5675, 0.4211], ["Sn", 0.2958, 0.2293, 0.17], ["Zr", 0.0247, 0.6528, 0.5942], ["Sn", 0.8153, 0.7982, 0.246], ["O", 0.1872, 0.3519, 0.5838], ["O", 0.815, 0.1104, 0.493], ["O", 0.694, 0.7019, 0.3314], ["O", 0.903, 0.7571, 0.6514], ["O", 0.0155, 0.039, 0.0543], ["O", 0.2791, 0.8412, 0.3808], ["O", 0.0812, 0.674, 0.7654], ["O", 0.1597, 0.1189, 0.612], ["O", 0.0103, 0.5346, 0.9863], ["O", 0.1702, 0.9514, 0.2061], ["Sn", 0.254, 0.6362, 0.7787], ["Sn", 0.5671, 0.8347, 0.3601], ["Sn", 0.7258, 0.1084, 0.3452], ["Zr", 0.1468, 0.2521, 0.7301], ["O", 0.0495, 0.99, 0.4107], ["O", 0.8382, 0.7163, 0.8972], ["O", 0.3457, 0.9976, 0.7986], ["O", 0.7162, 0.9305, 0.3453], ["O", 0.2149, 0.5012, 0.9122], ["O", 0.4369, 0.3505, 0.5089], ["Sn", 0.109, 0.8345, 0.3346], ["Sn", 0.1326, 0.9102, 0.0342], ["O", 0.4078, 0.1003, 0.5875], ["O", 0.4744, 0.8259, 0.2138], ["Sn", 0.5711, 0.497, 0.0386], ["O", 0.2591, 0.2951, 0.009], ["Zr", 0.0798, 0.3611, 0.0208], ["Zr", 0.7639, 0.4982, 0.2937], ["O", 0.968, 0.49, 0.6127], ["O", 0.2939, 0.7026, 0.9388], ["O", 0.1278, 0.4741, 0.1563], ["O", 0.7956, 0.4559, 0.8643]]}, "run_times": ["r²SCAN and HSE06 on the channel's crystal in our DFT code (8 atoms): 15 s on 16 vCPUs (AMD EPYC).", "melt, quench and vibrations of the glass with PET-MAD, 6 runs (105 atoms): 2,007 to 2,516 s each on 4 vCPUs (AMD EPYC).", "r²SCAN relaxation of the glass in our DFT code, 6 runs (105 atoms): 172 to 466 s each on 16 vCPUs (AMD EPYC, Intel Xeon).", "levels of the glass in our DFT code, once with HSE06 and twice with dielectric-dependent PBE0, 6 runs (105 atoms): 337 to 797 s each on 16 vCPUs (AMD EPYC, Intel Xeon).", "melt and quench of the insulator on the channel with PET-MAD, 10 runs (220 atoms): 513 to 1,322 s each on 16 vCPUs (AMD EPYC, Intel Xeon).", "r²SCAN relaxation of the stack in our DFT code, 10 runs (220 atoms): 139 to 476 s each on 16 vCPUs (Intel Xeon)."]}